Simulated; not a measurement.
{"title": "Electromigration: the electrons' wind on Si as it jumps into a vacancy of VSi2", "method": "Plane-wave PAW DFT, at 570 eV with a Fermi–Dirac smearing of 0.1 eV and no spin–orbit coupling, in a cell of 162 sites at the cold lattice. r²SCAN relaxed this named jump's ends, from shaken starts, and its path, by a nudged elastic band of five images that also tried three routes to the side, and searched its start and top for lower electronic states. Other routes through the crystal weren't searched here. On a spline through that band, and with no further relaxation, 9 images (half of them by symmetry) gave self-consistent Hamiltonians on 4×4×4 k-points, which the program projected on s, p and d orbitals on 2×2×2. The highest energy is that of a parabola through the top three. The wind is from our own script, and not from that program. It sets each Hamiltonian into the infinite crystal, solves for the scattered waves at the Fermi level (broadened by 0.06 eV) to all orders, fills them as a current would with one relaxation time for all, and sums their work on the atom and its yielding neighbours. Between images it interpolates the Hamiltonians by a cubic, and takes more points of that wherever the force peaks. PBEsol, RPBE and LAK take the same path, scaled to each one's own volume of the crystal, and start from the same spin state. This is a jump in the bulk, whereas atoms in a thin line mostly move along its boundaries and faces. LAK's energies aren't given.", "our tests": "From cells of 64 sites to ones of 108 or 125, r²SCAN's K changed by 1 to 11% for the own atoms of Al, Cu and Mo, by 9 µΩ·cm (over half of a value near zero) for Rh's, and by 40% for Ni in NiAl. From about 100 sites to twice as many, it changed by 7% for that jump and by 4% for one of Al in CuAl2. Twice as many images changed it by 2% or less for Mn in Cu and Nb in Al3Nb, by 3 and 12 µΩ·cm (17% and nearly all, of values near zero) for Ir in IrAl and Rh in RhSi, and by 6 to 48% for Co in Cu, Rh, Ir, W and Co2Si, whose electronic state seems to switch on the way. A band of 11 images changed it by at most 5% in five crooked jumps, and twice the broadening raised Mo's by 11%. On unrelaxed jumps in PBEsol, a rough second route through the program's own linear response gave the force at the top within about 15% in Cu and Al and 35% in Mo. The single relaxation time is untested, and matters most where electrons and holes nearly cancel.", "lab check": "This method missed its lab check. Against 14 firmly measured effective charges times resistivities, nearly all in noble or simple metals, the main method had the wrong sign in 1 (sodium, whose cold cell distorted), and erred by a factor of 1.7 on average, with a wrong sign counted as tenfold. Against 14 less certain ones it had the wrong sign in 4, and the factor was 3.3. In transition metals its sign was wrong in 3 of 4. Most measurements include the direct force, and laboratories differ severalfold. We found none for Ru, Mo, Rh, Ir, W or a compound.", "host": {"formula": "VSi2", "structure": "C40", "space group": "P6_222 (180)", "a, b and c in r²SCAN, Å": [4.529, 4.529, 6.33]}, "jump": {"sites": "from the Si site to another", "length, Å": 2.65, "in units of a, b and c": [0.33, -0.35, 0.0], "its path, in r²SCAN": "With its copies this jump leads only along chains."}, "result": {"about": "K is the current's work over the whole jump, divided by the jump's length, the charge e and the current density. It's negative where the atom is pushed along the electrons' flow, towards the anode, and K over the metal's resistivity is the wind's part of this jump's effective charge Z*. The field's direct force isn't in it. An element's measured Z* combines all the jumps that carry it through the crystal, and a solute's also has the flow of vacancies around it.", "the wind's coefficient K, in µΩ·cm, for a current along the jump": {"r²SCAN": -17, "PBEsol": -29, "RPBE": -28, "LAK": -9}, "K with the Fermi level 0.05 eV lower and higher, in r²SCAN": [-31, -12], "direction": "The direction is uncertain, as a value lies within 20 µΩ·cm of zero or changes sign with the Fermi level. K's real sign may be the opposite, since this method often had the wrong sign against the few, uncertain measurements in transition metals.", "the size of its mean force at 10 MA/cm², in r²SCAN, eV/µm": 0.017, "the highest energy over the start, with no current, eV": {"r²SCAN": 0.62, "PBEsol": 0.59, "RPBE": 0.54}, "rates": {"about": "The common logarithm of (kT/h) exp(−E/kT), per second, for this jump once the vacancy is there, with the highest energy as E. The prefactor is assumed, so it may be a power of ten or two off. In our tests, larger cells changed such barriers by up to 7%, or by up to about 2.5 powers of ten at 105 °C.", "105 °C": {"r²SCAN": 4.6, "PBEsol": 5.0, "RPBE": 5.7}, "400 °C": {"r²SCAN": 8.5, "PBEsol": 8.7, "RPBE": 9.1}}}, "along the path, in r²SCAN": {"the atom's progress along the jump at each image, Å": [0.16, 0.43, 0.72, 1.02, 1.32, 1.63, 1.93, 2.22, 2.49], "energy at each image, eV": [0.0, 0.14, 0.39, 0.57, 0.62, 0.57, 0.39, 0.14, 0.0], "K in each stretch between images, µΩ·cm": [-32, -23, -16, -7, -7, -16, -23, -32], "its nearest atoms in r²SCAN, Å": {"at the start": ["1 Si at 2.43", "1 V at 2.45", "1 V at 2.52", "1 Si at 2.53", "2 V at 2.58", "1 Si at 2.63", "1 Si at 2.69", "1 V at 2.75"], "at the top": ["2 Si at 2.35", "2 V at 2.38", "1 V at 2.41"]}, "the whole defect's resistivity, µΩ·cm per at.%": {"by our script, with Ziman's formula, along the jump": {"at the start": 68.8, "at the middle image": 73.4}, "at the start, as a mean over directions": {"by that formula": 54.6, "by the program's own solver, in r²SCAN": 49.7}}}, "series": ["The electrons' wind on the host atoms in conductors for wiring"], "structures, in r²SCAN": {"crystal": {"primitive vectors, Å": [[4.5288, 0.0, 0.0], [-2.2644, 3.9221, 0.0], [0.0, 0.0, 6.3297]], "atoms, Å": ["V -1.1322 1.961 1.0549", "V 1.1322 1.961 5.2747", "V 2.2644 0 3.1648", "Si 2.2644 2.6445 3.1648", "Si -1.158 3.2833 5.2747", "Si 1.158 3.2833 1.0549", "Si 0 1.2775 3.1648", "Si 3.4224 0.6388 5.2747", "Si 1.1064 0.6388 1.0549"], "supercell, in primitive vectors": [[0, 0, 2], [3, 0, 0], [0, 3, 0]]}, "the jump's two sites, Å": [[2.2644, 2.6445, 3.1648], [4.5288, 1.2775, 3.1648]], "the atom and its nearest at the start, from its first site": ["Si 0.127 -0.094 0.001", "Si 1.148 0.603 2.089", "V 1.104 -0.691 -2.167", "V -1.129 -0.683 2.107", "Si -1.095 0.631 -2.087", "V 2.264 1.348 0", "V -0.055 -2.671 -0.008", "Si -0.004 2.534 -0.007", "Si -2.253 -1.355 -0.005", "V -2.261 1.273 0.002", "Si 1.216 -1.964 1.996", "Si 1.099 1.911 -2.115", "Si -1.17 -2.008 -2.118", "Si -1.092 1.904 2.103", "Si 1.16 -3.249 -2.083", "Si 3.379 0.603 -2.09", "V 3.424 -0.691 2.166", "Si -1.143 -3.28 2.117", "V 1.14 3.234 2.099", "V -1.14 3.24 -2.112", "V -3.405 -0.685 -2.112"], "the atom and its nearest at the top, from its first site": ["Si 1.132 -0.683 0.219", "Si 1.192 -2.055 2.132", "Si 1.072 0.688 2.132", "V -0.051 -2.741 0.005", "V 2.315 1.374 0.005", "V 1.132 -0.684 -2.194", "V -1.103 -0.684 2.118", "V 3.368 -0.683 2.118", "Si -2.168 -1.286 -0.009", "Si 4.433 -0.081 -0.009", "Si -1.05 0.598 -1.997", "Si 3.314 -1.965 -1.998", "Si 2.27 -3.855 -0.01", "Si -0.006 2.488 -0.01", "Si 1.162 -3.261 -2.097", "Si 1.102 1.894 -2.097", "Si -1.138 -1.995 -2.104", "Si 3.401 0.627 -2.104", "Si -1.11 1.892 2.074", "Si 3.375 -3.259 2.074"]}, "run_times": ["r²SCAN relaxation of the perfect crystal (9 atoms): 11 s on 8 vCPUs (AMD EPYC).", "r²SCAN relaxations and nudged elastic band in the DFT code, in which at least one calculation stopped for want of memory (161 atoms): 3,215 s on 16 vCPUs (AMD EPYC).", "r²SCAN relaxations and nudged elastic band in the DFT code (161 atoms): 192 s on one H200.", "r²SCAN single points along a jump, with their models in local orbitals, in the DFT code (161 atoms): 2,942 s on 32 vCPUs (Intel Xeon).", "PBEsol stresses of the perfect crystal, for its volume, in the DFT code (9 atoms): 23 s on 8 vCPUs (AMD EPYC).", "PBEsol single points along a jump, with their models in local orbitals, in the DFT code (161 atoms): 2,320 s on 32 vCPUs (Intel Xeon).", "RPBE stresses of the perfect crystal, for its volume, in the DFT code (9 atoms): 23 s on 8 vCPUs (AMD EPYC).", "RPBE single points along a jump, with their models in local orbitals, in the DFT code (161 atoms): 5,427 s on 32 vCPUs (Intel Xeon).", "LAK stresses of the perfect crystal, for its volume, in the DFT code (9 atoms): 27 s on 8 vCPUs (AMD EPYC).", "LAK single points along a jump, with their models in local orbitals, in the DFT code (161 atoms): 5,899 s on 32 vCPUs (AMD EPYC 9755).", "r²SCAN residual resistivity in the DFT code (161 atoms): 622 s on 16 vCPUs (AMD EPYC)."]}